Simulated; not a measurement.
{"formula": "AuTeO4", "space_group": "P2_1/c", "property": "Mössbauer parameters", "of": {"nucleus": "197Au"}, "method": {"name": "r²SCAN", "program": "dft", "known_error": "Those of linear gold(I) were 11 to 38% too small, and those of square-planar gold(III) up to 1.9 mm/s off, most of all where the measured one is near zero. These runs use the DFT code's usual PAW data, as the ground state did."}, "notes": ["The hyperfine field rests on the calculated magnetic order, leaves out its orbital and dipolar parts, which can be as large, and isn't given as a value. It has hardly been tested at this nucleus, and may be several times off.", "Spin–orbit coupling is left out, which can move the gradients at and beside Au and Te. In our tests it moved some heavy elements' by next to nothing, and Bi's in Bi₂Se₃ by over half.", "The gradients are those of the magnetic state, whose order, uneven filling of the orbitals or slight distortion can give a site a gradient or an asymmetry that the structure's symmetry forbids.", "The line was fitted to shifts from −1.47 to +2.45 mm/s, so one outside that range may be further off.", "The remaining notes are on the crystal's structure and ground state.", "Without a U, r²SCAN can turn an insulating oxide or halide with moments into a metal.", "r²SCAN can give a metal moments that are too large, or that the real one lacks, and can choose the wrong order."], "values": {"sites": {"Au": {"isomer_shift_mm_per_s": null, "quadrupole_splitting_mm_per_s": -1.13, "Vzz_1e21_V_per_m2": -10.2, "asymmetry": 0.55, "Vzz_axis": "at 18° to its shortest bond (to O)", "contact_hyperfine_field_T": null}}}, "structure": {"cell": {"a": 5.807, "b": 4.825, "c": 5.392, "beta": 105.66}, "sites": [["Au", "2a", 0, 0, 0], ["Te", "2d", 0.5, 0, 0.5], ["O", "4e", 0.1763, 0.1372, 0.3707], ["O", "4e", 0.3986, 0.6809, 0.2776]], "relaxed_in": "r²SCAN", "starting_structure": "a calculated one from the Alexandria database"}, "ground_state": {"method": "r²SCAN", "program": "dft", "energy_above_hull_meV_per_atom": 72, "magnetic_order": "antiferromagnetic"}, "notes_on_the_results": {"notes": ["The parameters are for atoms at rest. Velocities are for the γ ray of 77.3 keV. The splitting has the sign of eQVzz, for the ground level's tabulated quadrupole moment Q of +547 mb (Stone, IAEA, INDC(NDS)-0833, 2021).", "At Au the isomer shift comes out as −3.35 mm/s.", "At Au the calculation gives a contact hyperfine field of size 47.4 T.", "By Löwdin's projections in the DFT code, Au's d orbitals hold 9.29 electrons, and dxy + dx²−y² − (dxz + dyz)/2 − dz² is +0.27, with z along the axis of Vzz. These counts move charge from anions to cations, so they compare only between sites with like neighbours, and to about 0.03 electron. A positive imbalance makes Vzz more positive, but uneven p orbitals, which aren't counted, often outweigh it.", "The isomer shift is against a source in Pt, from the density at the nucleus by a straight line that is fitted to the measured shifts of 12 sites. It misses those by nearly a fifth of their range, so the shift isn't given as a value."]}, "run_times": {"this_property": ["r²SCAN single point with electric field gradients (12 atoms, 1,260 k-points, spin-polarised): 2.9 min on 16 vCPUs (Intel Xeon).", "r²SCAN single point with electric field gradients on a coarser k-mesh as a check (12 atoms, 648 k-points, spin-polarised): 77 s on 16 vCPUs (Intel Xeon).", "r²SCAN single point (12 atoms, 648 k-points, spin-polarised): 92 s on 16 vCPUs (AMD EPYC).", "Together these used 91 vCPU-minutes."]}}